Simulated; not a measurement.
{"material": "R-3m Sb(0001) on I4/mcm CuAl₂(110)", "family": "joints between two conductors", "design": {"substrate": "CuAl2", "film": "Sb", "fit": 1}, "method": "One abrupt interface between two stoichiometric slabs in vacuum, at 0 K, with the film strained to the substrate. Each crystal was relaxed beforehand in r²SCAN+rVV10 in VASP. The learned potential PET-MAD ranked its faces and endings, and with D3 chose the arrangement, and but for a ferromagnet set the film's thinning and inner displacements and each slab's far face, which DFT holds as they are. r²SCAN+rVV10 in our DFT code (PAW, 480 eV, dipole correction) relaxed up to 6 Å on each side of the interface, and the same atoms of each slab alone, for up to three pairs of endings. The values are those of the pair with the highest work of separation less what its two cuts cost in the potential.", "check_against_measurements": {"summary": "The works were compared with published values for 30 pairs. The 6 pairs of solid elements, whose values rest on estimated surface energies, were 0.27 J/m² off (root mean square), but the 24 of a metal on a carbide, nitride or boride, mostly measured as liquid drops and then raised by 28% (the median by which the solid metals' calculated surface energies exceed their liquids' measured surface tensions), were 1.3 J/m² too high on average, and their differences hardly beat predicting none (1.15 against 1.26 J/m²). The work functions of 41 faces, nearly all of elements, were 0.31 eV off, and 0.11 eV too low on average. Works between other compounds, and the distance, are unchecked. About a fifth of the library was added after this comparison: most of its magnets, ordered alloys and semimetals, every crystal of over 24 atoms, and those with Pr, Nd or a noble gas.", "properties": {"work of separation": {"bar": "missed, with an error in a change of 1.18 J/m², against a bar of 0.45 and 1.44 for predicting no change", "least_change_taken_as_resolved": "1.45 J/m²"}, "contact potential": {"bar": "missed, with an error in a change of 0.41 eV, against a bar of 0.30 and 0.82 for predicting no change", "least_change_taken_as_resolved": "0.45 eV"}}}, "known_limit": "Where a line on other endings gives only their values, their warnings weren't printed. Such an ending may have a field, charge in its bands, next to no gap or rearranged atoms, as about half of those in a test of junctions did.", "warnings": ["Nothing tests whether the two crystals would react, or whether this interface could be grown. Other faces, endings or oxygen contents can give very different values."], "substrate": {"formula": "CuAl2", "space_group": "I4/mcm", "lattice_lengths_A": [5.99, 5.99, 4.791], "face": "(110)", "cells_in_the_ending": 1, "outer_planes_before_relaxing": "Al, Cu₂ at 0.8 Å, Al at 1.5 Å, Al₂ at 2.9 Å", "bare_work_function_eV": 4.48}, "film": {"formula": "Sb", "space_group": "R-3m", "lattice_lengths_A": [4.33, 4.33, 11.337], "face": "(0001)", "cells_in_the_ending": 1, "outer_planes_before_relaxing": "Sb, Sb at 1.5 Å", "bare_work_function_eV": 4.18}, "fit": "9 cells of Sb(0001) on 7 of CuAl₂(110), with [11-20] along [1-1-5], in 142.1 Å² and 198 atoms; the film is strained by −0.4% and −2.4% in the plane and +1.8% along its normal", "values": {"work_of_separation_J_per_m2": 0.77, "shortest_distance_across_A": 2.67, "contact_potential_eV": -0.3}, "standard_errors": {}, "definitions": {"work_of_separation_J_per_m2": "The energy to part the interface into two relaxed slabs, with the film still strained.", "shortest_distance_across_A": "The shortest distance between an atom of the substrate and one of the film.", "contact_potential_eV": "The film's work function less the substrate's, on the bare faces that join."}, "search": ["the learned potential PET-MAD, with D3's dispersion, relaxed 32 placings of 2 pairs of endings, and has a work of separation of 0.96 J/m² for this one", "CuAl₂ ends, before relaxing and in one cell of its face, in Al, Cu₂ at 0.8 Å, Al at 1.5 Å, Al₂ at 2.9 Å", "Sb ends, before relaxing and in one cell of its face, in Sb, Sb at 1.5 Å"], "other_endings": ["in the same DFT with CuAl₂ ending in Al₂, Al at 1.3 Å, Cu₂ at 2.1 Å, Al at 2.9 Å, which ranks 0.07 J/m² behind: contact potential −0.34 eV and work of separation 0.70 J/m²"], "bonding": "shortest distance across 2.67 Å (Sb–Al, the film's atom first); contacts within 1.17 times their covalent radii and 0.7 Å of both atoms' shortest: Sb–Al 4.9 per nm² at 2.67–2.91 Å, Sb–Cu 5.6 per nm² at 2.74–2.86 Å", "structure": {"cell_A": [[-11.978, 4.236, 0.0], [-9.582, -8.471, 0.0], [0.0, 0.0, 40.32]], "symbols": "Al Al Al Cu Cu Al Al Al Al Cu Cu Al Al Al Al Cu Cu Al Al Al Al Cu Cu Al Al Al Al Cu Cu Al Al Al Al Cu Cu Al Al Al Al Cu Cu Al Al Al Al Cu Cu Al Al Al Al Cu Cu Al Al Al Al Cu Cu Al Al Al Al Cu Cu Al Al Al Al Cu Cu Al Al Al Al Cu Cu Al Al Al Al Cu Cu Al Al Al Al Cu Cu Al Al Al Al Cu Cu Al Al Al Al Cu Cu Al Al Al Al Cu Cu Al Al Al Al Cu Cu Al Al Al Al Cu Cu Al Al Al Al Cu Cu Al Sb Sb Sb Sb Sb Sb Sb Sb Sb Sb Sb Sb Sb Sb Sb Sb Sb Sb Sb Sb Sb Sb Sb Sb Sb Sb Sb Sb Sb Sb Sb Sb Sb Sb Sb Sb Sb Sb Sb Sb Sb Sb Sb Sb Sb Sb Sb Sb Sb Sb Sb Sb Sb Sb Sb Sb Sb Sb Sb Sb Sb Sb Sb Sb Sb Sb Sb Sb Sb Sb Sb Sb", "substrate_atoms": 126, "positions_from_the_learned_potential_A": [[-11.98, -0.74, 7.0], [-11.99, -3.49, 7.01], [-14.38, -2.11, 8.25], [-10.78, 0.0, 9.14], [-13.18, 0.01, 9.14], [-11.98, -2.11, 9.84], [-14.38, -0.77, 11.24], [-14.38, -3.45, 11.24], [-11.98, -2.12, 12.56], [-13.18, -0.0, 13.34], [-10.78, -0.01, 13.34], [-14.38, -2.11, 14.08], [-11.96, -0.77, 15.45], [-11.98, -3.49, 15.45], [-14.39, -2.09, 16.76], [-13.19, -4.24, 17.61], [-15.58, -4.21, 17.59], [-12.01, -2.14, 17.98], [-19.17, -4.97, 7.0], [-9.59, 0.75, 7.01], [-11.98, 2.12, 8.25], [-17.97, -4.23, 9.14], [-20.37, -4.23, 9.14], [-9.59, 2.12, 9.84], [-11.98, 3.47, 11.24], [-11.98, 0.78, 11.24], [-9.58, 2.12, 12.56], [-20.36, -4.24, 13.33], [-17.97, -4.23, 13.32], [-11.97, 2.11, 14.08], [-19.16, -4.99, 15.43], [-9.59, 0.77, 15.42], [-11.97, 2.09, 16.76], [-10.77, 0.0, 17.61], [-13.18, -0.0, 17.53], [-9.58, 2.11, 18.06], [-7.19, -0.74, 7.0], [-7.2, -3.49, 7.01], [-9.59, -2.11, 8.25], [-5.99, 0.0, 9.14], [-8.39, 0.01, 9.14], [-7.19, -2.11, 9.84], [-9.58, -0.77, 11.24], [-9.59, -3.45, 11.24], [-7.19, -2.12, 12.56], [-8.39, 0.0, 13.32], [-5.98, 0.01, 13.32], [-9.58, -2.12, 14.12], [-7.18, -0.75, 15.39], [-7.19, -3.47, 15.39], [-9.59, -2.13, 16.81], [-8.37, -4.24, 17.49], [-10.78, -4.23, 17.62], [-7.19, -2.12, 17.94], [-14.38, -4.97, 7.0], [-4.8, 0.75, 7.01], [-7.19, 2.12, 8.25], [-13.18, -4.23, 9.14], [-15.57, -4.23, 9.14], [-14.38, -6.35, 9.84], [-16.77, -5.0, 11.24], [-7.19, 0.78, 11.24], [-14.37, -6.35, 12.56], [-15.57, -4.23, 13.33], [-13.18, -4.24, 13.34], [-7.19, 2.12, 14.07], [-14.38, -4.96, 15.44], [-4.77, 0.78, 15.44], [-7.2, 2.13, 16.76], [-6.0, 0.01, 17.5], [-8.38, -0.0, 17.47], [-14.41, -6.34, 17.95], [-2.4, -0.74, 7.0], [-14.38, 0.75, 7.01], [-4.8, -2.11, 8.25], [-1.2, 0.0, 9.14], [-3.6, 0.01, 9.14], [-2.4, -2.11, 9.84], [-4.79, -0.77, 11.24], [-4.79, -3.45, 11.24], [-2.4, -2.12, 12.56], [-3.59, 0.0, 13.35], [-1.2, 0.0, 13.34], [-4.8, -2.12, 14.11], [-2.39, -0.75, 15.45], [-14.39, 0.77, 15.45], [-4.78, -2.11, 16.8], [-15.58, -0.01, 17.62], [-5.99, -4.23, 17.49], [-2.37, -2.09, 18.01], [-9.59, -4.97, 7.0], [-9.59, -7.72, 7.01], [-11.98, -6.35, 8.25], [-8.39, -4.23, 9.14], [-10.78, -4.23, 9.14], [-9.59, -6.35, 9.84], [-11.98, -5.0, 11.24], [-2.4, 0.78, 11.24], [-9.58, -6.35, 12.56], [-10.78, -4.24, 13.34], [-8.39, -4.24, 13.32], [-11.98, -6.35, 14.12], [-9.6, -5.0, 15.44], [-9.57, -7.73, 15.44], [-11.96, -6.35, 16.81], [-1.18, 0.0, 17.57], [-3.59, 0.0, 17.6], [-9.53, -6.37, 18.0], [-16.77, -0.74, 7.0], [-16.78, -3.49, 7.01], [-7.19, -6.35, 8.25], [-15.58, 0.0, 9.14], [-5.99, -4.23, 9.14], [-16.77, -2.11, 9.84], [-7.19, -5.0, 11.24], [-19.17, -3.45, 11.24], [-16.77, -2.12, 12.56], [-5.99, -4.24, 13.31], [-15.57, 0.01, 13.34], [-7.19, -6.35, 14.06], [-16.77, -0.76, 15.43], [-16.77, -3.47, 15.43], [-19.17, -2.13, 16.74], [-17.97, -4.24, 17.52], [-20.35, -4.26, 17.59], [-16.79, -2.11, 18.01], [-11.89, -2.97, 33.32], [-11.11, -0.62, 31.79], [-13.54, -1.11, 29.42], [-12.75, 1.23, 27.9], [-11.15, -0.65, 25.6], [-13.52, -1.11, 24.03], [-12.03, -2.96, 21.82], [-11.16, -0.59, 20.23], [-15.89, -1.56, 33.32], [-15.1, 0.79, 31.79], [-5.55, -3.94, 29.42], [-4.77, -1.59, 27.9], [-15.14, 0.76, 25.6], [-5.54, -3.98, 24.04], [-16.0, -1.73, 21.87], [-15.23, 0.64, 20.24], [-7.9, -4.38, 33.32], [-7.12, -2.03, 31.79], [-9.54, -2.53, 29.42], [-8.76, -0.18, 27.9], [-7.15, -2.06, 25.6], [-9.59, -2.57, 24.05], [-8.02, -4.46, 21.93], [-7.23, -2.08, 20.58], [-8.7, -0.14, 33.32], [-7.92, 2.2, 31.79], [-10.34, 1.71, 29.42], [-19.14, -4.42, 27.9], [-7.95, 2.18, 25.6], [-10.38, 1.71, 24.07], [-8.8, -0.14, 21.97], [-8.03, 2.13, 20.35], [-12.69, 1.27, 33.32], [-11.91, 3.61, 31.79], [-2.36, -1.11, 29.42], [-11.16, -7.24, 27.9], [-11.95, 3.59, 25.6], [-2.36, -1.11, 24.07], [-12.8, 1.24, 21.74], [-11.96, 3.63, 20.04], [-4.71, -1.56, 33.32], [-3.92, 0.79, 31.79], [-6.35, 0.3, 29.42], [-15.15, -5.83, 27.9], [-3.96, 0.76, 25.6], [-6.38, 0.27, 24.06], [-4.75, -1.66, 21.9], [-3.98, 0.62, 20.22], [-15.09, -5.79, 33.32], [-14.3, -3.45, 31.79], [-16.73, -3.94, 29.42], [-15.95, -1.59, 27.9], [-14.34, -3.47, 25.6], [-16.76, -3.95, 24.03], [-15.08, -5.86, 21.8], [-14.4, -3.6, 20.06], [-19.08, -4.38, 33.32], [-18.3, -2.03, 31.79], [-8.75, -6.76, 29.42], [-7.96, -4.42, 27.9], [-18.33, -2.06, 25.6], [-8.78, -6.78, 24.07], [-19.18, -4.46, 21.87], [-18.4, -2.12, 20.32], [-11.1, -7.2, 33.32], [-10.31, -4.86, 31.79], [-12.74, -5.35, 29.42], [-11.95, -3.0, 27.9], [-10.35, -4.88, 25.6], [-12.77, -5.35, 24.02], [-11.14, -7.25, 21.74], [-10.36, -4.83, 20.24]], "relaxed_positions_A": [[-11.98, -0.74, 7.0], [-11.99, -3.49, 7.01], [-14.38, -2.11, 8.25], [-10.78, 0.0, 9.14], [-13.18, 0.01, 9.14], [-11.98, -2.11, 9.84], [-14.38, -0.77, 11.24], [-14.38, -3.45, 11.24], [-11.98, -2.12, 12.56], [-13.18, 0.0, 13.34], [-10.78, -0.01, 13.35], [-14.38, -2.11, 14.08], [-11.96, -0.77, 15.45], [-11.98, -3.51, 15.46], [-14.4, -2.1, 16.75], [-13.18, -4.24, 17.6], [-15.59, -4.21, 17.61], [-12.01, -2.13, 17.99], [-19.17, -4.97, 7.0], [-9.59, 0.75, 7.01], [-11.98, 2.12, 8.25], [-17.97, -4.23, 9.14], [-20.37, -4.23, 9.14], [-9.59, 2.12, 9.84], [-11.98, 3.47, 11.24], [-11.98, 0.78, 11.24], [-9.58, 2.12, 12.56], [-20.36, -4.24, 13.34], [-17.97, -4.23, 13.32], [-11.97, 2.12, 14.08], [-19.16, -4.99, 15.44], [-9.58, 0.74, 15.44], [-11.95, 2.09, 16.75], [-10.76, 0.01, 17.65], [-13.17, -0.0, 17.51], [-9.55, 2.11, 18.09], [-7.19, -0.74, 7.0], [-7.2, -3.49, 7.01], [-9.59, -2.11, 8.25], [-5.99, 0.0, 9.14], [-8.39, 0.01, 9.14], [-7.19, -2.11, 9.84], [-9.58, -0.77, 11.24], [-9.59, -3.45, 11.24], [-7.19, -2.12, 12.56], [-8.39, 0.0, 13.31], [-5.98, 0.0, 13.33], [-9.57, -2.12, 14.1], [-7.19, -0.76, 15.4], [-7.18, -3.48, 15.4], [-9.58, -2.12, 16.8], [-8.37, -4.23, 17.48], [-10.77, -4.23, 17.65], [-7.19, -2.12, 18.02], [-14.38, -4.97, 7.0], [-4.8, 0.75, 7.01], [-7.19, 2.12, 8.25], [-13.18, -4.23, 9.14], [-15.57, -4.23, 9.14], [-14.38, -6.35, 9.84], [-16.77, -5.0, 11.24], [-7.19, 0.78, 11.24], [-14.37, -6.35, 12.56], [-15.57, -4.23, 13.34], [-13.18, -4.24, 13.34], [-7.19, 2.12, 14.08], [-14.39, -4.96, 15.45], [-4.79, 0.77, 15.45], [-7.21, 2.12, 16.76], [-6.0, -0.0, 17.51], [-8.38, -0.01, 17.5], [-14.41, -6.34, 17.95], [-2.4, -0.74, 7.0], [-14.38, 0.75, 7.01], [-4.8, -2.11, 8.25], [-1.2, 0.0, 9.14], [-3.6, 0.01, 9.14], [-2.4, -2.11, 9.84], [-4.79, -0.77, 11.24], [-4.79, -3.45, 11.24], [-2.4, -2.12, 12.56], [-3.59, 0.01, 13.36], [-1.2, 0.0, 13.34], [-4.8, -2.12, 14.12], [-2.39, -0.73, 15.45], [-14.39, 0.76, 15.45], [-4.79, -2.12, 16.81], [-15.58, -0.01, 17.65], [-6.0, -4.23, 17.54], [-2.36, -2.1, 18.01], [-9.59, -4.97, 7.0], [-9.59, -7.72, 7.01], [-11.98, -6.35, 8.25], [-8.39, -4.23, 9.14], [-10.78, -4.23, 9.14], [-9.59, -6.35, 9.84], [-11.98, -5.0, 11.24], [-2.4, 0.78, 11.24], [-9.58, -6.35, 12.56], [-10.78, -4.24, 13.35], [-8.39, -4.24, 13.32], [-11.97, -6.35, 14.13], [-9.58, -5.0, 15.45], [-9.56, -7.74, 15.45], [-11.96, -6.35, 16.81], [-1.19, 0.01, 17.58], [-3.59, -0.01, 17.64], [-9.52, -6.36, 18.0], [-16.77, -0.74, 7.0], [-16.78, -3.49, 7.01], [-7.19, -6.35, 8.25], [-15.58, 0.0, 9.14], [-5.99, -4.23, 9.14], [-16.77, -2.11, 9.84], [-7.19, -5.0, 11.24], [-19.17, -3.45, 11.24], [-16.77, -2.12, 12.56], [-5.99, -4.24, 13.31], [-15.57, 0.01, 13.35], [-7.19, -6.35, 14.07], [-16.78, -0.74, 15.44], [-16.78, -3.47, 15.44], [-19.15, -2.12, 16.74], [-17.97, -4.24, 17.53], [-20.34, -4.26, 17.61], [-16.8, -2.12, 18.06], [-11.9, -2.97, 33.44], [-11.12, -0.62, 31.92], [-13.55, -1.11, 29.55], [-12.76, 1.23, 28.02], [-11.15, -0.65, 25.73], [-13.56, -1.11, 24.14], [-12.03, -2.97, 21.92], [-11.14, -0.62, 20.29], [-15.9, -1.55, 33.44], [-15.11, 0.79, 31.92], [-5.56, -3.94, 29.55], [-4.77, -1.59, 28.02], [-15.15, 0.77, 25.73], [-5.58, -3.97, 24.16], [-16.0, -1.74, 21.89], [-15.27, 0.63, 20.29], [-7.91, -4.38, 33.44], [-7.12, -2.03, 31.92], [-9.55, -2.52, 29.55], [-8.77, -0.18, 28.02], [-7.16, -2.06, 25.73], [-9.61, -2.56, 24.15], [-8.04, -4.47, 22.02], [-7.25, -2.07, 20.69], [-8.71, -0.14, 33.44], [-7.92, 2.2, 31.92], [-10.35, 1.71, 29.55], [-19.15, -4.41, 28.02], [-7.96, 2.18, 25.73], [-10.4, 1.71, 24.19], [-8.82, -0.11, 22.07], [-8.0, 2.15, 20.43], [-12.7, 1.27, 33.44], [-11.92, 3.62, 31.92], [-2.37, -1.11, 29.55], [-11.16, -7.24, 28.02], [-11.95, 3.59, 25.73], [-2.38, -1.11, 24.19], [-12.79, 1.24, 21.75], [-11.95, 3.61, 20.06], [-4.72, -1.55, 33.44], [-3.93, 0.79, 31.92], [-6.36, 0.3, 29.55], [-15.16, -5.83, 28.02], [-3.97, 0.77, 25.73], [-6.39, 0.27, 24.16], [-4.74, -1.65, 21.96], [-3.97, 0.63, 20.28], [-15.1, -5.79, 33.44], [-14.31, -3.44, 31.92], [-16.74, -3.94, 29.55], [-15.95, -1.59, 28.02], [-14.35, -3.47, 25.73], [-16.78, -3.96, 24.14], [-15.07, -5.83, 21.86], [-14.39, -3.58, 20.1], [-19.09, -4.38, 33.44], [-18.3, -2.03, 31.92], [-8.75, -6.76, 29.55], [-7.97, -4.41, 28.02], [-18.34, -2.06, 25.73], [-8.8, -6.79, 24.19], [-19.21, -4.46, 21.95], [-18.45, -2.11, 20.36], [-11.1, -7.2, 33.44], [-10.32, -4.86, 31.92], [-12.75, -5.35, 29.55], [-11.96, -3.0, 28.02], [-10.36, -4.88, 25.73], [-12.78, -5.35, 24.14], [-11.11, -7.26, 21.77], [-10.4, -4.81, 20.31]], "largest_force_eV_per_A": 0.019}, "run_times": ["structure search with the learned potential PET-MAD and D3 (198 atoms): 240 s on 16 vCPUs (AMD EPYC).", "r²SCAN+rVV10 relaxation of a slab in our DFT code, 5 runs (72 to 198 atoms): 74 to 640 s each on 16 vCPUs (AMD EPYC, Intel Xeon).", "r²SCAN+rVV10 single point of a slab in our DFT code, 2 runs (198 atoms): 316 to 564 s each on 60 vCPUs (AMD EPYC, Intel Xeon).", "r²SCAN+rVV10 single point of a slab in our DFT code, 3 runs (72 to 126 atoms): 148 to 173 s each on 16 vCPUs (AMD EPYC, Intel Xeon)."]}